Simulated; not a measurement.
{"material": "amorphous Ge₄₅Se₅₅", "family": "infrared chalcogenide glasses", "design": {"base": "Se", "second": "Ge", "second_percent": 45, "third": null, "third_percent": 0, "fourth": null, "fourth_percent": 0}, "nominal_atomic_percent": {"Ge": 45.0, "Se": 55.0}, "method": "One cell of this glass, which learned potentials quenched from the melt and DFT then relaxed. One cell's values scatter about the glass's. The melts were cooled under a load, which was chosen to bring six trial glasses near their measured densities. So fast a quench leaves more disorder than a real glass has, and the composition may really crystallise or unmix. VASP then calculated the cells in r²SCAN+rVV10 at one k-point, without spin. A cell counts as relaxed if no force is over 0.15 eV/Å. A learned potential proposes how the ions follow a strain or a field, and directions in which it slides are pinned. That can leave one cell's modulus a fifth too high. The moduli are Voigt's averages, an upper bound. Neighbours are counted within 0.4 Å of the sum of their covalent radii but not across four-membered rings, and their means are over the atoms. The mean bond length averages each kind of bond's median. The formation energy is from the elements' crystals and molecules, whose runs had their own cutoff and k-meshes, with no correction. The electrons' responses are plain r²SCAN's. The spectrum is of independent electrons on a finer mesh, with the empty bands raised by HSE06's shift. Tauc's line is fitted where α is 100,000 to 400,000 per cm. The index is at 1550 nm, from that spectrum alone. The index leaves out the defects' absorption, below the Tauc gap or under 0.25 eV in r²SCAN. A nearly gapless cell's index can be a fifth from the others'.", "check_against_measurements": {"summary": "Against measurements on chalcogenide films and glasses, this method's mean error, and its root-mean-square error in a change, were: density 3% low and 4% (32 cases, and 1 with no value); Young's modulus 14% low and 20% (32 cases); index 7% high and 11% (18 cases); dielectric constant κ 4% high and 24% (8 cases, and 2 with no value); Tauc gap 22% low and 29% (27 cases). Over amorphous materials of all sorts, they were 1% high and 2% for 50 bond lengths, and 1% high and 13% for 53 coordination numbers. Between like materials the Tauc gap did no better than predicting no change. There were too few cases to judge dielectric constant κ. No formation energy or thermal conductivity was compared.", "properties": {"density": {"bar": "met", "least_change_taken_as_resolved": "10%"}, "Young's modulus": {"bar": "missed, with an error in a change of 20%, against a bar of 13% and 44% for predicting no change", "least_change_taken_as_resolved": "22%"}, "refractive index": {"bar": "missed, with an error in a change of 11%, against a bar of 3.5% and 22% for predicting no change", "least_change_taken_as_resolved": "13%"}, "mean bond length": {"bar": "missed, with an error in a change of 2.7% among films, against a bar of 2% and 22% for predicting no change", "least_change_taken_as_resolved": "4%"}, "mean coordination number": {"bar": "missed, with an error in a change of 13% (15% among films), against a bar of 10% and 69% for predicting no change", "least_change_taken_as_resolved": "17%"}}, "failed": {"Tauc gap, between like materials": "an error in a change of 29%, against a bar of 9% and 24% for predicting no change"}}, "atoms_in_the_cell": {"Ge": 45, "Se": 55}, "density_g_per_cm3": 4.575, "youngs_modulus_gpa": 25.596, "mean_coordination": 2.88, "mean_bond_length_angstrom": 2.458, "formation_energy_ev_per_atom": -0.146, "static_dielectric_constant": 16.877, "refractive_index": 3.074, "tauc_gap_ev": 1.087, "bulk_modulus_gpa": 17.045, "shear_modulus_gpa": 10.241, "electronic_dielectric_constant": 8.813, "hse06_gap_between_levels_at_gamma_ev": 1.327, "failures": [], "structure_from_the_learned_potential": {"cubic_cell_side_angstrom": 13.975, "positions_angstrom": {"Ge": [[7.155, 10.279, 4.298], [10.346, 4.723, 13.372], [5.605, 7.261, 5.675], [0.328, 1.263, 5.179], [0.476, 13.515, 7.021], [6.556, 5.773, 3.613], [0.684, 9.811, 12.437], [8.952, 10.209, 1.201], [3.801, 3.698, 13.35], [9.479, 4.265, 2.462], [8.98, 4.346, 5.905], [5.064, 0.128, 12.932], [12.195, 10.712, 9.583], [1.529, 5.254, 12.105], [11.272, 0.634, 8.461], [1.846, 1.371, 3.146], [2.726, 10.994, 10.168], [11.209, 11.968, 13.685], [11.895, 7.834, 6.857], [6.686, 5.812, 0.375], [0.483, 3.61, 0.673], [12.174, 11.245, 1.878], [11.764, 4.833, 10.603], [5.844, 0.021, 9.963], [3.506, 1.331, 6.262], [2.417, 7.738, 1.132], [13.564, 11.208, 7.441], [7.544, 9.289, 7.703], [6.423, 12.974, 5.992], [7.057, 6.582, 9.134], [7.619, 12.004, 12.303], [2.147, 8.499, 4.739], [9.762, 2.612, 7.777], [1.24, 8.079, 8.816], [13.048, 0.441, 1.353], [7.597, 11.709, 7.872], [6.289, 5.356, 11.274], [6.65, 1.663, 8.257], [11.032, 10.113, 12.037], [4.008, 11.171, 3.054], [10.025, 11.712, 8.559], [2.065, 5.794, 7.578], [12.96, 4.613, 4.104], [0.478, 10.307, 2.333], [13.278, 3.777, 7.652]], "Se": [[9.055, 12.559, 0.656], [6.844, 9.566, 2.04], [1.735, 2.915, 6.176], [10.647, 9.687, 2.783], [6.069, 11.65, 9.736], [1.948, 3.703, 2.54], [12.447, 2.719, 1.59], [8.128, 3.025, 9.498], [12.075, 13.267, 3.173], [7.736, 4.171, 12.938], [10.604, 5.62, 4.323], [0.08, 5.108, 10.05], [11.098, 12.944, 6.74], [7.535, 3.529, 4.075], [6.906, 5.412, 7.024], [8.114, 12.394, 4.316], [1.934, 10.228, 7.847], [4.841, 2.896, 7.381], [2.062, 10.295, 0.406], [12.242, 2.484, 5.299], [3.694, 0.295, 10.948], [2.848, 13.374, 7.462], [4.642, 3.721, 10.911], [11.226, 2.949, 11.855], [8.385, 6.511, 1.963], [3.938, 8.592, 2.926], [4.728, 1.705, 0.609], [4.017, 0.786, 3.988], [13.769, 5.693, 13.892], [5.441, 11.87, 13.544], [9.029, 9.092, 13.091], [0.444, 7.928, 2.791], [3.27, 6.208, 5.45], [13.637, 0.849, 8.899], [12.783, 8.291, 9.233], [12.738, 8.764, 13.19], [1.679, 11.432, 4.013], [5.028, 10.572, 5.345], [8.932, 8.056, 9.227], [5.752, 7.23, 12.705], [12.287, 13.955, 13.132], [2.236, 8.48, 11.117], [7.205, 0.615, 11.886], [1.477, 2.699, 12.664], [0.478, 11.745, 11.122], [10.99, 4.793, 8.321], [5.02, 5.108, 1.868], [1.412, 0.08, 1.214], [10.189, 13.448, 10.262], [5.436, 8.245, 8.453], [13.785, 6.03, 6.301], [12.878, 9.793, 5.655], [8.043, 0.987, 6.528], [8.376, 8.624, 5.534], [10.544, 6.495, 11.667]]}}, "structure_relaxed_by_dft": {"cubic_cell_side_angstrom": 14.032, "positions_angstrom": {"Ge": [[7.051, 10.337, 4.355], [10.352, 4.752, 13.473], [5.598, 7.233, 5.779], [0.255, 1.239, 5.132], [0.291, 13.612, 7.027], [6.713, 5.808, 3.729], [0.684, 9.968, 12.413], [8.906, 10.278, 1.265], [3.877, 3.585, 13.508], [9.637, 4.23, 2.466], [9.115, 5.001, 6.061], [5.152, 0.028, 12.987], [12.308, 10.87, 9.597], [1.664, 5.266, 12.186], [11.107, 0.837, 8.342], [1.853, 1.241, 3.147], [2.924, 10.931, 10.161], [11.194, 11.921, 13.686], [11.906, 7.933, 6.744], [6.737, 5.819, 0.468], [0.588, 3.572, 0.672], [12.199, 11.194, 1.809], [11.909, 4.859, 10.739], [5.989, 0.084, 10.019], [3.445, 1.256, 6.351], [2.368, 7.624, 1.196], [13.643, 11.253, 7.454], [7.536, 9.314, 7.796], [6.407, 13.057, 6.076], [6.932, 6.63, 9.238], [7.755, 12.026, 12.354], [2.116, 8.479, 4.784], [9.729, 2.901, 7.658], [1.131, 8.127, 8.826], [13.158, 0.346, 1.277], [7.714, 11.745, 7.826], [6.208, 5.422, 11.363], [6.699, 1.741, 8.315], [10.828, 10.174, 11.915], [3.955, 11.173, 3.094], [10.158, 11.816, 8.462], [2.039, 5.844, 7.611], [13.238, 4.596, 4.035], [0.439, 10.249, 2.302], [13.386, 3.828, 7.63]], "Se": [[9.068, 12.626, 0.697], [6.809, 9.568, 2.102], [1.758, 2.896, 6.036], [10.623, 9.747, 2.832], [6.259, 11.781, 9.765], [2.15, 3.558, 2.472], [12.613, 2.646, 1.573], [8.184, 3.108, 9.556], [12.144, 13.262, 3.083], [7.725, 4.254, 12.951], [11.061, 5.734, 3.845], [0.16, 5.171, 10.173], [11.058, 13.19, 6.625], [7.816, 3.703, 4.35], [6.725, 5.364, 7.223], [7.966, 12.472, 4.265], [1.899, 10.256, 7.846], [4.812, 2.856, 7.388], [2.046, 10.157, 0.41], [12.282, 2.576, 5.344], [3.811, 0.249, 10.995], [2.653, 13.497, 7.656], [4.633, 3.705, 11.012], [11.358, 2.991, 12.02], [8.481, 6.522, 1.984], [3.903, 8.57, 2.975], [4.765, 1.543, 0.65], [3.96, 0.524, 4.127], [13.95, 5.699, 14.001], [5.531, 11.804, 13.512], [8.978, 9.107, 13.259], [0.384, 7.888, 2.845], [3.266, 6.148, 5.482], [13.481, 0.947, 8.873], [12.691, 8.388, 9.132], [12.738, 8.95, 13.062], [1.597, 11.398, 4.006], [4.932, 10.598, 5.424], [8.896, 7.993, 9.287], [5.645, 7.209, 12.914], [12.412, 13.854, 13.125], [2.141, 8.474, 11.144], [7.304, 0.604, 12.011], [1.58, 2.682, 12.705], [0.909, 11.986, 11.268], [11.154, 4.865, 8.475], [5.185, 4.983, 2.004], [1.465, 14.026, 1.148], [10.073, 13.616, 10.118], [5.382, 8.382, 8.602], [13.861, 6.115, 6.314], [12.793, 9.953, 5.622], [8.072, 0.948, 6.618], [8.326, 8.688, 5.58], [10.658, 6.522, 11.795]]}}, "run_times": ["melt and quench on a learned NEP in LAMMPS, and an anneal on PET-MAD-S 1.6, 6 runs (100 atoms): 1,079 to 1,331 s each on 4 vCPUs (AMD EPYC).", "r²SCAN+rVV10 relaxation in VASP, 6 runs (100 atoms): 503 to 669 s each on 16 vCPUs (AMD EPYC, Intel Xeon).", "r²SCAN response to a field in VASP, 4 runs (100 atoms): 1,358 to 2,165 s each on 16 vCPUs (AMD EPYC, Intel Xeon).", "r²SCAN+rVV10 force constants in VASP, 4 runs (100 atoms): 426 to 824 s each on 16 vCPUs (AMD EPYC, Intel Xeon).", "r²SCAN+rVV10 elastic constants in VASP, 6 runs (100 atoms): 595 to 1,109 s each on 16 vCPUs (AMD EPYC).", "HSE06 levels in VASP, 4 runs (100 atoms): 145 to 193 s each on 16 vCPUs (AMD EPYC).", "r²SCAN optical spectrum in VASP, 4 runs (100 atoms): 332 to 570 s each on 16 vCPUs (AMD EPYC)."]}